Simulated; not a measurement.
{"formula": "Y3MoO6", "space_group": "R-3", "property": "Bader charges", "method": {"name": "r²SCAN+U (U = 2.7 eV on Mo), with Bader's analysis of the density", "program": "our DFT code", "known_error": "In our tests on over 100 crystals, our DFT code's and VASP's mean charges of an element differed by 0.01 e in the median, and by about 0.3 e at most, in perchlorates, where our DFT code's match a calculation with all the electrons."}, "notes": ["A Bader charge is not an oxidation state: in a salt it's usually smaller, and in an alloy it also counts how the atoms share the space.", "Our own script averages the atoms' charges, and gives any maximum of the density on a bond between two like atoms of a non-metal or metalloid to those atoms.", "The remaining notes are on the crystal's structure and ground state.", "The gap in r²SCAN+U may be too narrow, but a U on Mo or W can also open a gap in a crystal that is really a metal.", "r²SCAN+U can choose the wrong magnetic order, or give one to a crystal that really has none."], "structure": {"cell": {"a": 9.477, "c": 10.972}, "sites": [["Y", "18f", 0.041, 0.2664, 0.2058], ["Mo", "3a", 0, 0, 0], ["Mo", "3b", 0, 0, 0.5], ["O", "18f", 0.0265, 0.2121, 0.4039], ["O", "18f", 0.0279, 0.1859, 0.8767]], "relaxed_in": "r²SCAN+U (U = 2.7 eV on Mo)", "starting_structure": "a calculated one from the Alexandria database"}, "values": {"mean_charges_e": {"Y": 2.21, "Mo": 1.91, "O": -1.43}, "mean_basin_volumes_Å3": {"Y": 12.9, "Mo": 13.0, "O": 15.1}}, "ground_state": {"method": "r²SCAN+U", "program": "our DFT code", "energy_above_hull_meV_per_atom": 0, "magnetic_order": "antiferromagnetic"}, "run_times": {"this_property": ["Our DFT code, r²SCAN+U single point with Bader charges (40 atoms, 4×4×4 k-mesh, spin-polarised): 36 s on 16 vCPUs (AMD EPYC)."]}}